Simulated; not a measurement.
{"formula": "TiMnSb", "space_group": "Pnma", "property": "plasma frequency and Fermi velocity", "method": {"name": "r²SCAN", "program": "The DFT code and BoltzTraP2 26.3.1", "known_error": "In our tests on 28 metals, its plasma frequencies missed the measured ones by 13% in the median and were mostly too high, most of all in the magnets Fe and FeSn, at 1.7 and 2.6 times the measured."}, "notes": ["BoltzTraP2 interpolated the bands from 2810 irreducible k-points. The sums over the Fermi surface are at 300 K, without spin–orbit coupling. The plasma frequency is Drude's, unscreened. All electrons are taken to have one mean free path λ, which isn't calculated. Correlations that make electrons heavier are left out.", "These are the figures of the magnetic order that is given, and can change much with that order.", "The remaining notes are on the crystal's structure and ground state.", "r²SCAN can give a metal moments that are too large, or that the real one lacks, and can choose the wrong order.", "r²SCAN's large moments on Mn made several metals' volumes over 5% too large in our tests."], "caution": "Some of these results are doubtful; see the notes after them.", "values": {"plasma_frequency_eV": 1.45, "rms_fermi_velocity_1e5_m_per_s": 2.35, "resistivity_times_mean_free_path_1e-16_ohm_m2": 58.6, "lowest_plasma_frequency_eV": 1.18, "highest_plasma_frequency_eV": 1.59, "resistivity_times_mean_free_path_along_best_axis_1e-16_ohm_m2": 50.2, "resistivity_times_mean_free_path_along_worst_axis_1e-16_ohm_m2": 81.6, "spin_polarisation_of_current_percent": -57}, "structure": {"cell": {"a": 6.859, "b": 3.99, "c": 8.043}, "sites": [["Ti", "4c", 0.0577, 0.25, 0.2185], ["Mn", "4c", 0.1217, 0.25, 0.5701], ["Sb", "4c", 0.2192, 0.25, 0.8908]], "relaxed_in": "r²SCAN", "starting_structure": "a guess, made by putting other elements into a known structure and scaling its cell"}, "ground_state": {"method": "r²SCAN", "program": "dft", "energy_above_hull_meV_per_atom": 17, "magnetic_order": "ferrimagnetic"}, "notes_on_the_results": {"notes": ["The plasma frequency is 1.59 eV along c, 1.56 along b and 1.18 along a, with a root mean square of 1.45.", "The resistivity times λ is 50.2 × 10⁻¹⁶ Ω m² along c, 52.5 along b and 81.6 along a, with a harmonic mean of 58.6.", "The mean plasma frequency is 0.68 eV for the majority spin and 1.29 eV for the minority spin, which add in squares. In these sums the two spins have 0.06 and 0.21 states per eV and atom, with root-mean-square velocities of 2.41 and 2.33 × 10⁵ m/s. With one relaxation time, the current's spin polarisation is 57%, in favour of the minority spin.", "In this method it has few carriers, whose number rests on a slight overlap of the bands, so these figures are only rough.", "The remaining notes are on the crystal's structure and ground state.", "The crystal lies 17 meV per atom above another structure of this formula, one from Alexandria in space group P4/nmm."]}, "run_times": {"this_property": ["r²SCAN single point with band energies, 15 runs (12 atoms, 400 k-points, spin-polarised): from 22 s (bands at 69 k-points) to 2.6 min (bands at 562 k-points) on 16 vCPUs (Intel Xeon), summing to 15 min.", "BoltzTraP2, band interpolation and Boltzmann transport, 5 runs (12 atoms, 14 bands): from 4 s (69 irreducible k-points) to 49 s (2,810 irreducible k-points) on 4 vCPUs (Intel Xeon), summing to 74 s.", "Together these used 4.1 vCPU-hours."]}}